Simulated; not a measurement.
{"formula": "Sc2AgSi3", "space_group": "Fmmm", "property": "electric field gradients and quadrupole couplings", "method": {"name": "r²SCAN", "program": "dft", "known_error": "In our tests on 74 crystals, 83 quadrupole couplings of various elements lay typically 10% from the measured ones, and within 25% four times in five, though small ones can be far off."}, "notes": ["The gradients are for atoms at rest. Vzz is the tensor's principal value of largest size. A coupling is the size of eQVzz/h, for the isotope's tabulated quadrupole moment Q (Stone, IAEA, INDC(NDS)-0833, 2021). A site's number counts its element's sites in the structure's order."], "caution": "Some of these results are doubtful; see the notes after them.", "values": {"sites": {"Sc1": {"Vzz_1e21_V_per_m2": 0.92, "asymmetry": 0.44, "Vzz_axis": "along c", "isotope": "45Sc", "quadrupole_coupling_size_MHz": 4.91, "highest_NQR_line_MHz": 1.03}, "Sc2": {"Vzz_1e21_V_per_m2": 0.8, "asymmetry": 0.84, "Vzz_axis": "along b", "isotope": "45Sc", "quadrupole_coupling_size_MHz": 4.25, "highest_NQR_line_MHz": 0.843}, "Ag": {"Vzz_1e21_V_per_m2": 3.87, "asymmetry": 0.28}, "Si1": {"Vzz_1e21_V_per_m2": 1.36, "asymmetry": 0.32}, "Si2": {"Vzz_1e21_V_per_m2": 1.28, "asymmetry": 0.52}}}, "structure": {"cell": {"a": 7.486, "b": 8.08, "c": 13.986}, "sites": [["Sc", "8f", 0.25, 0.25, 0.25], ["Sc", "8g", 0.2406, 0, 0], ["Ag", "8i", 0, 0, 0.334], ["Si", "8i", 0, 0, 0.1638], ["Si", "16m", 0, 0.2464, 0.0818]], "relaxed_in": "r²SCAN", "starting_structure": "a calculated one from the Alexandria database"}, "ground_state": {"method": "r²SCAN", "program": "dft", "energy_above_hull_meV_per_atom": 96, "magnetic_order": "none"}, "notes_on_the_results": {"notes": ["At Ag, Si1 and Si2, a coarser mesh of k-points may change the gradient by up to a quarter, or by 0.04 × 10²¹ V/m² where it is small.", "Where the asymmetry is near 1, Vzz's sign and axis say little."]}, "run_times": {"this_property": ["r²SCAN single point with electric field gradients, 2 runs (12 atoms): 12 s (432 k-points) and 16 s (972 k-points) on 16 vCPUs (Intel Xeon)."]}}